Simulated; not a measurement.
{"formula": "C21H30AgF6Sb", "space_group": "R3", "property": "band gap", "method": {"name": "HSE06, without phonons or spin–orbit coupling, but for the values that name the coupling", "program": "dft", "known_error": "In our tests on crystals of molecules or rare-gas atoms, HSE06's gap was 2 to 4.6 eV narrower than our G₀W₀'s and 3.8 narrower than one measured band gap, though 0.3 above one edge of absorption."}, "notes": ["HSE06's band edges were sought on its k-mesh, at points where the ground state's bands lie at or near their edges, and where its own levels pointed to a narrower gap. So a place that symmetry doesn't fix is usually taken from those bands, and is only rough.", "The change that spin–orbit coupling makes to the gap is from HSE06 made self-consistent with it.", "Coordinates of k are in the reciprocal axes of the conventional cell."], "structure": {"cell": {"a": 11.29, "c": 13.881}, "sites": [["Ag", "3a", 0, 0, 0.0015], ["C", "9b", 0.0018, 0.2463, 0.5722], ["C", "9b", 0.0829, 0.4048, 0.5609], ["C", "9b", 0.0961, 0.8847, 0.594], ["C", "9b", 0.1054, 0.751, 0.5932], ["C", "9b", 0.1324, 0.4542, 0.6619], ["C", "9b", 0.1907, 0.7655, 0.681], ["C", "9b", 0.2135, 0.4236, 0.5118], ["Sb", "3a", 0, 0, 0.2834], ["H", "9b", 0.0073, 0.6568, 0.5873], ["H", "9b", 0.0264, 0.4471, 0.5254], ["H", "9b", 0.0267, 0.8791, 0.5373], ["H", "9b", 0.0653, 0.2609, 0.0486], ["H", "9b", 0.0574, 0.8989, 0.6626], ["H", "9b", 0.1189, 0.3768, 0.2952], ["H", "9b", 0.1339, 0.4167, 0.1717], ["H", "9b", 0.1483, 0.7282, 0.752], ["H", "9b", 0.1359, 0.0945, 0.8343], ["H", "9b", 0.1756, 0.8073, 0.4436], ["F", "9b", 0.0774, 0.9207, 0.2027], ["F", "9b", 0.1593, 0.0816, 0.3609]], "relaxed_in": "r²SCAN+rVV10", "starting_structure": "a measured one from the Crystallography Open Database"}, "values": {"band_gap_eV": 4.63, "gap_type": "indirect, but nearly direct", "valence_top_at": "near k = (0, 0, 0.39)", "conduction_bottom_at": "Γ", "least_direct_gap_eV": 4.65, "least_direct_gap_at": "Γ", "band_gap_with_spin_orbit_eV": 4.63, "least_direct_gap_with_spin_orbit_eV": 4.65}, "ground_state": {"method": "r²SCAN+rVV10", "program": "dft", "energy_above_hull_meV_per_atom": 124, "band_gap_eV": 3.79, "band_gap_with_spin_orbit_eV": 3.8, "magnetic_order": "none"}, "notes_on_the_results": {"notes": ["At their nearest, the two edges' k-points lie 0.17 Å⁻¹ apart.", "The remaining notes are on the crystal's structure and ground state.", "Its volume ends 5% smaller than in the measured structure from which it began. The calculation leaves out thermal and zero-point expansion."]}, "run_times": {"this_property": ["HSE06 single point with band energies, 2 runs (59 atoms, 3×3×3 k-mesh): 61 s (bands at 1 k-point) and 1.9 min (bands at 4 k-points) on 16 vCPUs (Intel Xeon).", "HSE06+SOC single point with band energies (59 atoms, 3×3×3 k-mesh, bands at 1 k-point): 7.2 min on 32 vCPUs (Intel Xeon).", "Together these used 4.7 vCPU-hours."]}}